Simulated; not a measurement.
{"formula": "Ta2Co2Zn", "space_group": "P4/mbm", "property": "electric field gradients and quadrupole couplings", "method": {"name": "r²SCAN", "program": "dft", "known_error": "In our tests on 74 crystals, none a known magnet or with a U, 83 quadrupole couplings lay typically 10% from the measured ones, but small ones can be far off, and in four salts with nearly degenerate d orbitals Fe's Mössbauer splittings were mostly 1.6 to 3 times too large."}, "notes": ["The gradients are for atoms at rest. Vzz is the tensor's principal value of largest size. A coupling is the size of eQVzz/h, for the isotope's tabulated quadrupole moment Q (Stone, IAEA, INDC(NDS)-0833, 2021).", "Spin–orbit coupling is left out, which can move the gradients at and beside Ta. In our tests it moved some heavy elements' by next to nothing, and Bi's in Bi₂Se₃ by over half.", "The gradients are those of the magnetic state, whose order, uneven filling of the orbitals or slight distortion can give a site a gradient or an asymmetry that the structure's symmetry forbids. Where it makes a site's atoms differ, the largest is given. An NQR line leaves out the hyperfine field of that order, which would split it.", "The remaining notes are on the crystal's structure and ground state.", "r²SCAN puts the magnetic metals Cr, Fe and Co too low in energy beside many of their compounds, so one that has been made can seem unstable, most of all where that element is among its competing phases.", "r²SCAN can give a metal moments that are too large, or that the real one lacks, and can choose the wrong order."], "caution": "Some of these results are doubtful; see the notes after them.", "structure": {"cell": {"a": 6.897, "c": 2.988}, "sites": [["Ta", "4g", 0.1695, 0.6695, 0], ["Co", "4h", 0.371, 0.871, 0.5], ["Zn", "2b", 0, 0, 0.5]], "relaxed_in": "r²SCAN", "starting_structure": "a calculated one from the Alexandria database"}, "values": {"sites": {"Ta": {"Vzz_1e21_V_per_m2": 22.5, "asymmetry": 0.37, "isotope": "181Ta", "quadrupole_coupling_size_MHz": 1721, "highest_NQR_line_MHz": 364}, "Co": {"Vzz_1e21_V_per_m2": 5.81, "asymmetry": 0.21, "Vzz_axis": "along c", "isotope": "59Co", "quadrupole_coupling_size_MHz": 59.0, "highest_NQR_line_MHz": 12.6}, "Zn": {"Vzz_1e21_V_per_m2": 4.22, "asymmetry": 0.0, "isotope": "67Zn", "quadrupole_coupling_size_MHz": 12.4, "highest_NQR_line_MHz": 3.73}}}, "ground_state": {"method": "r²SCAN", "program": "dft", "energy_above_hull_meV_per_atom": 107, "magnetic_order": "antiferromagnetic"}, "notes_on_the_results": {"notes": ["By Löwdin's projections, Co's d orbitals hold 7.88 electrons, and dxy + dx²−y² − (dxz + dyz)/2 − dz² is +0.12, with z along the axis of Vzz. These counts move charge from anions to cations, so they compare only between sites with like neighbours, and to about 0.03 electron. A positive imbalance makes Vzz more positive, but uneven p orbitals, which aren't counted, often outweigh it.", "At Ta and Zn, a coarser mesh of k-points may change the gradient by up to a quarter, or by 0.04 × 10²¹ V/m² where it is small."]}, "run_times": {"this_property": ["r²SCAN single point with electric field gradients, 2 runs (10 atoms, spin-polarised): 2.2 min (1,300 k-points) and 3.5 min (2,754 k-points) on 16 vCPUs (Intel Xeon).", "r²SCAN single point (10 atoms, 600 k-points, spin-polarised): 67 s on 16 vCPUs (Intel Xeon).", "Together these used 1.8 vCPU-hours."]}}